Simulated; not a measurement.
{"series": "Responses to fields and strains: Al0.67Sc0.33N with 9 X on cation sites and 3 anion vacancies, in a cell of 48 formula units, stress-free", "what_changes": "the element X", "about": "These values are gathered from the members' own records, and the series may have further members that aren't given here. A pair of members is compared in the methods that have both. The methods disagree on it if two put it in opposite orders, each by more than any stated margin, and it's otherwise too close to tell if one is within that margin. Signs are counted likewise. A percentage is null where the mean size is within the margin. Agreement between methods doesn't show that they're right.", "quantities": [{"quantity": "the wurtzite phase's static permittivity along c", "methods_and_checks": ["DFT, for one domain at 0 K, from structures that the learned potential PET-MAD proposed. Each functional has its own relaxations. Against measurements, the static permittivity of stress-free cells in r²SCAN+rVV10 had errors of −35 to +15% (9 values) in AlN and its alloys."], "members": [{"member": "Mg", "r²SCAN+rVV10": 14.98, "r²SCAN": 13.33, "HSE06": 16.63}, {"member": "Ca", "note": "No value in r²SCAN+rVV10. It had 1 of its 24 columns turn over."}, {"member": "Zn", "r²SCAN+rVV10": 14.7, "r²SCAN": 14.65, "PBEsol": 15.73, "LDA": 15.51, "HSE06": 14.08}, {"member": "Be", "r²SCAN+rVV10": 15.75, "r²SCAN": 15.75, "PBEsol": 17.16, "LDA": 16.94, "HSE06": 15.53}], "agreement": {"margin": 0.05, "all methods": {"on_each_member's_sign": {"agree": 3, "disagree": 0}, "on_each_pair's_order": {"agree": 1, "disagree": 2}}, "r²SCAN against r²SCAN+rVV10": {"on_each_member's_sign": {"agree": 3, "disagree": 0}, "on_each_pair's_order": {"agree": 2, "disagree": 1}, "mean_difference": -0.567, "mean_absolute_difference_as_percent_of_the_mean_size": 3.7, "mean_absolute_difference_in_changes_between_members_as_percent_of_their_mean_size": 157.1}, "HSE06 against r²SCAN+rVV10": {"on_each_member's_sign": {"agree": 3, "disagree": 0}, "on_each_pair's_order": {"agree": 2, "disagree": 1}, "mean_difference": 0.27, "mean_absolute_difference_as_percent_of_the_mean_size": 5.5, "mean_absolute_difference_in_changes_between_members_as_percent_of_their_mean_size": 216.2}, "PBEsol against r²SCAN+rVV10": {"on_each_member's_sign": {"agree": 2, "disagree": 0}, "on_each_pair's_order": {"agree": 1, "disagree": 0}, "mean_difference": 1.22, "mean_absolute_difference_as_percent_of_the_mean_size": 8.0, "mean_absolute_difference_in_changes_between_members_as_percent_of_their_mean_size": 36.2}, "LDA against r²SCAN+rVV10": {"on_each_member's_sign": {"agree": 2, "disagree": 0}, "on_each_pair's_order": {"agree": 1, "disagree": 0}, "mean_difference": 1.0, "mean_absolute_difference_as_percent_of_the_mean_size": 6.6, "mean_absolute_difference_in_changes_between_members_as_percent_of_their_mean_size": 36.2}}}, {"quantity": "the wurtzite phase's e33, in C/m²", "methods_and_checks": ["DFT, for one domain at 0 K, from structures that the learned potential PET-MAD proposed. Each functional has its own relaxations. Against measurements, the constants e of stress-free cells in r²SCAN+rVV10 had errors of −13 to +24% (14 values) in AlN and its alloys."], "members": [{"member": "Mg", "r²SCAN+rVV10": 2.91, "r²SCAN": 2.7, "HSE06": 3.29}, {"member": "Ca", "note": "No value in r²SCAN+rVV10. It had 1 of its 24 columns turn over."}, {"member": "Zn", "r²SCAN+rVV10": 2.39, "r²SCAN": 2.33, "PBEsol": 2.47, "LDA": 2.58, "HSE06": 2.33}, {"member": "Be", "r²SCAN+rVV10": 2.71, "r²SCAN": 2.66, "PBEsol": 2.92, "LDA": 3.03, "HSE06": 2.72}], "agreement": {"margin": 0.015, "all methods": {"on_each_member's_sign": {"agree": 3, "disagree": 0}, "on_each_pair's_order": {"agree": 3, "disagree": 0}}, "r²SCAN against r²SCAN+rVV10": {"on_each_member's_sign": {"agree": 3, "disagree": 0}, "on_each_pair's_order": {"agree": 3, "disagree": 0}, "mean_difference": -0.107, "mean_absolute_difference_as_percent_of_the_mean_size": 4.0, "mean_absolute_difference_in_changes_between_members_as_percent_of_their_mean_size": 30.8}, "HSE06 against r²SCAN+rVV10": {"on_each_member's_sign": {"agree": 3, "disagree": 0}, "on_each_pair's_order": {"agree": 3, "disagree": 0}, "mean_difference": 0.11, "mean_absolute_difference_as_percent_of_the_mean_size": 5.6, "mean_absolute_difference_in_changes_between_members_as_percent_of_their_mean_size": 84.6}, "PBEsol against r²SCAN+rVV10": {"on_each_member's_sign": {"agree": 2, "disagree": 0}, "on_each_pair's_order": {"agree": 1, "disagree": 0}, "mean_difference": 0.145, "mean_absolute_difference_as_percent_of_the_mean_size": 5.7, "mean_absolute_difference_in_changes_between_members_as_percent_of_their_mean_size": 40.6}, "LDA against r²SCAN+rVV10": {"on_each_member's_sign": {"agree": 2, "disagree": 0}, "on_each_pair's_order": {"agree": 1, "disagree": 0}, "mean_difference": 0.255, "mean_absolute_difference_as_percent_of_the_mean_size": 10.0, "mean_absolute_difference_in_changes_between_members_as_percent_of_their_mean_size": 40.6}}}, {"quantity": "the wurtzite phase's d33 with its plane clamped, in pm/V", "methods_and_checks": ["DFT, for one domain at 0 K, from structures that the learned potential PET-MAD proposed. Each functional has its own relaxations. Against measurements, the constants d of stress-free cells in r²SCAN+rVV10 had errors of −22 to +28% (9 values) in AlN and its alloys."], "members": [{"member": "Mg", "r²SCAN+rVV10": 25.7, "r²SCAN": 23.06, "HSE06": 29.51}, {"member": "Ca", "note": "No value in r²SCAN+rVV10. It had 1 of its 24 columns turn over."}, {"member": "Zn", "r²SCAN+rVV10": 14.98, "r²SCAN": 14.48, "PBEsol": 17.15, "LDA": 17.38, "HSE06": 14.6}, {"member": "Be", "r²SCAN+rVV10": 15.79, "r²SCAN": 15.41, "PBEsol": 19.51, "LDA": 19.67, "HSE06": 15.92}], "agreement": {"margin": 0.05, "all methods": {"on_each_member's_sign": {"agree": 3, "disagree": 0}, "on_each_pair's_order": {"agree": 3, "disagree": 0}}, "r²SCAN against r²SCAN+rVV10": {"on_each_member's_sign": {"agree": 3, "disagree": 0}, "on_each_pair's_order": {"agree": 3, "disagree": 0}, "mean_difference": -1.17, "mean_absolute_difference_as_percent_of_the_mean_size": 6.2, "mean_absolute_difference_in_changes_between_members_as_percent_of_their_mean_size": 21.1}, "HSE06 against r²SCAN+rVV10": {"on_each_member's_sign": {"agree": 3, "disagree": 0}, "on_each_pair's_order": {"agree": 3, "disagree": 0}, "mean_difference": 1.19, "mean_absolute_difference_as_percent_of_the_mean_size": 7.7, "mean_absolute_difference_in_changes_between_members_as_percent_of_their_mean_size": 39.1}, "PBEsol against r²SCAN+rVV10": {"on_each_member's_sign": {"agree": 2, "disagree": 0}, "on_each_pair's_order": {"agree": 1, "disagree": 0}, "mean_difference": 2.95, "mean_absolute_difference_as_percent_of_the_mean_size": 19.1, "mean_absolute_difference_in_changes_between_members_as_percent_of_their_mean_size": 191.4}, "LDA against r²SCAN+rVV10": {"on_each_member's_sign": {"agree": 2, "disagree": 0}, "on_each_pair's_order": {"agree": 1, "disagree": 0}, "mean_difference": 3.14, "mean_absolute_difference_as_percent_of_the_mean_size": 20.4, "mean_absolute_difference_in_changes_between_members_as_percent_of_their_mean_size": 182.7}}}, {"quantity": "the wurtzite phase's thickness coupling kt², in %", "methods_and_checks": ["DFT, for one domain at 0 K, from structures that the learned potential PET-MAD proposed. Each functional has its own relaxations. Against measurements, the coupling of stress-free cells in r²SCAN+rVV10 had errors of −4 to +94% (7 values) in AlN and its alloys."], "members": [{"member": "Mg", "r²SCAN+rVV10": 36.0, "r²SCAN": 34.5, "HSE06": 39.7}, {"member": "Ca", "note": "No value in r²SCAN+rVV10. It had 1 of its 24 columns turn over."}, {"member": "Zn", "r²SCAN+rVV10": 21.6, "r²SCAN": 20.6, "PBEsol": 23.3, "LDA": 24.6, "HSE06": 21.4}, {"member": "Be", "r²SCAN+rVV10": 23.5, "r²SCAN": 22.7, "PBEsol": 27.3, "LDA": 28.4, "HSE06": 24.0}], "agreement": {"margin": 0.15, "all methods": {"on_each_member's_sign": {"agree": 3, "disagree": 0}, "on_each_pair's_order": {"agree": 3, "disagree": 0}}, "r²SCAN against r²SCAN+rVV10": {"on_each_member's_sign": {"agree": 3, "disagree": 0}, "on_each_pair's_order": {"agree": 3, "disagree": 0}, "mean_difference": -1.1, "mean_absolute_difference_as_percent_of_the_mean_size": 4.1, "mean_absolute_difference_in_changes_between_members_as_percent_of_their_mean_size": 4.9}, "HSE06 against r²SCAN+rVV10": {"on_each_member's_sign": {"agree": 3, "disagree": 0}, "on_each_pair's_order": {"agree": 3, "disagree": 0}, "mean_difference": 1.33, "mean_absolute_difference_as_percent_of_the_mean_size": 5.4, "mean_absolute_difference_in_changes_between_members_as_percent_of_their_mean_size": 27.1}, "PBEsol against r²SCAN+rVV10": {"on_each_member's_sign": {"agree": 2, "disagree": 0}, "on_each_pair's_order": {"agree": 1, "disagree": 0}, "mean_difference": 2.75, "mean_absolute_difference_as_percent_of_the_mean_size": 12.2, "mean_absolute_difference_in_changes_between_members_as_percent_of_their_mean_size": 110.5}, "LDA against r²SCAN+rVV10": {"on_each_member's_sign": {"agree": 2, "disagree": 0}, "on_each_pair's_order": {"agree": 1, "disagree": 0}, "mean_difference": 3.95, "mean_absolute_difference_as_percent_of_the_mean_size": 17.5, "mean_absolute_difference_in_changes_between_members_as_percent_of_their_mean_size": 100.0}}}, {"quantity": "the wurtzite phase's C33, in GPa", "methods_and_checks": ["DFT, for one domain at 0 K, from structures that the learned potential PET-MAD proposed. Each functional has its own relaxations. Against measurements, the stiffness of stress-free cells in r²SCAN+rVV10 had errors of −16 to +14% (19 values) in AlN and its alloys."], "members": [{"member": "Mg", "r²SCAN+rVV10": 113.0, "r²SCAN": 117.0, "HSE06": 111.0}, {"member": "Ca", "note": "No value in r²SCAN+rVV10. It had 1 of its 24 columns turn over."}, {"member": "Zn", "r²SCAN+rVV10": 159.0, "r²SCAN": 161.0, "PBEsol": 144.0, "LDA": 148.0, "HSE06": 160.0}, {"member": "Be", "r²SCAN+rVV10": 172.0, "r²SCAN": 173.0, "PBEsol": 150.0, "LDA": 154.0, "HSE06": 171.0}], "agreement": {"margin": 1.5, "all methods": {"on_each_member's_sign": {"agree": 3, "disagree": 0}, "on_each_pair's_order": {"agree": 3, "disagree": 0}}, "r²SCAN against r²SCAN+rVV10": {"on_each_member's_sign": {"agree": 3, "disagree": 0}, "on_each_pair's_order": {"agree": 3, "disagree": 0}, "mean_difference": 2.33, "mean_absolute_difference_as_percent_of_the_mean_size": 1.6, "mean_absolute_difference_in_changes_between_members_as_percent_of_their_mean_size": 5.1}, "HSE06 against r²SCAN+rVV10": {"on_each_member's_sign": {"agree": 3, "disagree": 0}, "on_each_pair's_order": {"agree": 3, "disagree": 0}, "mean_difference": -0.667, "mean_absolute_difference_as_percent_of_the_mean_size": 0.9, "mean_absolute_difference_in_changes_between_members_as_percent_of_their_mean_size": 5.1}, "PBEsol against r²SCAN+rVV10": {"on_each_member's_sign": {"agree": 2, "disagree": 0}, "on_each_pair's_order": {"agree": 1, "disagree": 0}, "mean_difference": -18.5, "mean_absolute_difference_as_percent_of_the_mean_size": 11.2, "mean_absolute_difference_in_changes_between_members_as_percent_of_their_mean_size": 53.8}, "LDA against r²SCAN+rVV10": {"on_each_member's_sign": {"agree": 2, "disagree": 0}, "on_each_pair's_order": {"agree": 1, "disagree": 0}, "mean_difference": -14.5, "mean_absolute_difference_as_percent_of_the_mean_size": 8.8, "mean_absolute_difference_in_changes_between_members_as_percent_of_their_mean_size": 53.8}}}]}